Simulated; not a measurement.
{"material": "amorphous SiO₂/largely crystalline HfO₂ with an oxide layer of 50% Ca and 50% V", "family": "dipole layers between amorphous silica and largely crystalline hafnia", "design": {"dopant": "V", "codopant": "Ca", "share": 50}, "added_cations_1e14_per_cm2": {"Ca": 3.63, "V": 3.63}, "method": "Learned potentials made this structure. NEP89 quenched the two films, and PET-MAD relaxed them, and then, with every mass set to 25 u, melted the middle of the stack at 5000 K, held it at 3200 K for 4.5 ps, cooled it to 1400 K in 9 ps and then to 100 K, and relaxed it. r²SCAN at 500 eV (PAW, Γ point, dipole correction) then relaxed it for up to 12 steps, towards 0.12 eV/Å. Atoms tagged 0 stayed where the potentials put them, and those tagged 2 moved as one body. The undoped stacks' and crystalline oxides' values were calculated beforehand in the DFT code, with the same PAW files. A threshold shift is the vacuum step of a blank, which is the same stack with a layer of HfO₂, less this stack's.", "check_against_measurements": "This method missed its check: for six elements, differences between mean shifts were 0.32 V off, where 0.25 was allowed and predicting no change gives 0.44. That supports a large change's direction, and not its size. The other quantities are unchecked. No measured shift was compared for Ca. No measured shift was compared for V.", "limits": "There is no silicon channel, gate metal or fixed charge, and the layer was put at the interface by hand. The potentials have no explicit long-range electrostatics. PET-MAD's energies favour large dipoles more than r²SCAN's do, so it probably exaggerates differences between layers. The slab's free faces can set its gap. The melt's height is fixed by an assumed volume for each oxide, which the added thickness mostly repeats.", "note": "This is one small glass. Its step scatters from glass to glass by 0.6 to 1.2 V, depending on the layer, so only the mean of many is a prediction. A state's shares are as the DFT code divides it among the atoms, and another division would give other shares.", "zero_of_the_shifts": "The blank only adds HfO₂ to HfO₂, which should shift nothing, yet its vacuum step lies 0.26 ± 0.05 V from that of the stack with no layer, for an unknown cause. So the zero of these shifts is unsure by about that much, and those from the blank were mostly more negative than the measured ones.", "threshold_shift_of_all_cells_V": {"mean": -0.454, "standard_error": 0.074, "cells": 126, "mean_from_the_stack_with_no_layer": -0.197}, "r2SCAN": {"vacuum_step_hafnia_less_silica_eV": -0.99, "slab_gap_eV": 1.562, "highest_filled_state_shares": {"O": 0.95, "Si": 0.0, "Hf": 0.05, "V": 0.0, "Ca": 0.0}, "lowest_empty_state_shares": {"O": 0.25, "Si": 0.0, "Hf": 0.03, "V": 0.72, "Ca": 0.0}, "threshold_shift_V": -0.865, "largest_force_left_eV_per_angstrom": 0.119, "dopants": {"Ca": {"effective_coordination_number": 4.44, "oxygen_bond_angstrom": 2.335, "share_of_its_oxygens_on_Si": 0.35, "share_of_its_oxygens_on_Hf": 0.65}, "V": {"effective_coordination_number": 4.18, "oxygen_bond_angstrom": 1.737, "share_of_its_oxygens_on_Si": 0.06, "share_of_its_oxygens_on_Hf": 0.76}}, "Si_O_Si_bridges": 44, "oxygens_on_one_Si": 8, "O_O_bonds": 0}, "structure_from_the_learned_potentials": {"cell_angstrom": [10.5, 10.5, 29.0], "elements": "O O O O O O O O O O Si O O Si O Si O Si Si Si O O Si O Si Si O O O O O O O O O Si Si Si Si O O O O Si Si Si Si O O O O O O Si O Si Si Si O Si Si O O O Si O O O O O O O Hf O O Hf O O O Hf Hf O Hf O Hf Hf Hf Hf O Hf O O Hf O O O Hf Hf Hf O O O O O O O O O O O O Hf Hf O Hf Hf O O O Hf O O Hf O O O O O Hf O O O O O O Hf O O Hf O O O O Hf O V O O O V O Ca O Ca V O O O O O Ca O O Ca V O", "tags": "0000001010011001100101110011100000010111111100110101001010111010101111111112112222111122112121221122222111122212112212111111212121221221221122221111111111111111111111", "positions_angstrom": [[5.554, 1.892, 6.076], [6.562, 4.452, 5.568], [10.26, 9.547, 7.513], [0.335, 1.472, 8.632], [4.855, 10.169, 7.44], [3.696, 0.195, 5.1], [10.072, 2.826, 10.839], [0.95, 10.071, 5.186], [2.967, 8.38, 10.058], [6.982, 8.707, 7.541], [5.445, 3.518, 6.37], [6.81, 8.692, 14.601], [4.614, 1.024, 11.246], [2.313, 3.588, 6.004], [0.058, 5.784, 7.779], [3.594, 7.048, 9.402], [2.212, 2.56, 11.345], [0.138, 5.9, 6.164], [1.889, 1.726, 8.236], [4.317, 4.837, 11.654], [4.656, 7.613, 8.346], [2.466, 6.291, 8.517], [1.969, 7.862, 15.463], [7.973, 3.568, 9.272], [2.177, 0.62, 5.56], [10.296, 10.442, 8.842], [8.113, 4.274, 11.8], [0.835, 2.382, 14.941], [7.879, 1.72, 11.283], [8.821, 9.131, 5.483], [3.919, 3.954, 5.912], [5.776, 3.847, 7.96], [0.394, 7.495, 5.815], [2.238, 0.575, 7.168], [6.264, 9.827, 5.3], [5.305, 10.059, 11.336], [7.304, 8.705, 5.928], [3.663, 2.171, 10.637], [0.986, 6.008, 9.11], [1.683, 8.942, 12.184], [8.837, 10.458, 9.616], [6.689, 5.66, 10.063], [3.977, 6.089, 10.647], [0.926, 3.613, 11.244], [7.601, 5.665, 6.01], [6.919, 4.729, 8.764], [8.312, 0.126, 11.211], [1.868, 8.256, 17.104], [7.612, 5.646, 7.633], [0.777, 3.963, 12.792], [9.173, 5.46, 5.564], [9.392, 10.012, 12.177], [2.057, 3.175, 7.551], [10.387, 9.056, 5.971], [0.886, 9.868, 9.867], [5.102, 0.3, 5.956], [7.156, 5.619, 11.66], [5.566, 8.991, 8.306], [1.1, 4.72, 10.088], [2.796, 9.752, 13.108], [8.482, 3.092, 10.721], [7.103, 7.134, 5.473], [5.699, 5.352, 12.394], [1.957, 2.213, 5.137], [1.471, 8.59, 10.607], [1.336, 4.87, 5.654], [5.491, 9.44, 9.847], [7.75, 6.885, 12.367], [4.539, 3.533, 10.678], [0.609, 7.257, 10.137], [3.133, 1.614, 9.241], [4.332, 9.287, 12.483], [8.326, 2.896, 18.536], [5.067, 4.156, 19.93], [8.431, 6.864, 20.045], [1.358, 7.172, 22.368], [9.734, 4.392, 17.905], [8.269, 6.648, 16.509], [8.358, 5.806, 23.844], [10.108, 4.507, 23.472], [4.86, 1.923, 22.371], [4.86, 5.804, 23.84], [10.048, 5.388, 19.697], [1.515, 4.917, 16.405], [2.328, 2.777, 13.771], [7.257, 4.813, 16.01], [6.606, 9.756, 23.47], [6.611, 4.51, 23.471], [9.989, 1.72, 18.102], [8.344, 7.827, 18.13], [6.607, 8.283, 22.078], [4.115, 9.344, 19.506], [1.357, 1.921, 22.372], [3.109, 6.749, 15.185], [1.357, 8.612, 23.893], [8.356, 0.554, 23.847], [4.61, 7.872, 18.412], [10.168, 0.609, 19.702], [10.106, 9.758, 23.471], [3.109, 3.033, 22.086], [10.108, 3.033, 22.085], [8.355, 8.613, 23.89], [4.862, 3.363, 23.897], [1.444, 9.97, 18.99], [6.481, 7.223, 18.497], [4.79, 6.718, 20.224], [3.421, 3.278, 15.348], [4.855, 0.554, 23.843], [10.108, 8.283, 22.081], [3.108, 8.284, 22.081], [1.388, 4.698, 19.843], [8.358, 7.171, 22.365], [3.303, 5.216, 19.735], [9.739, 9.163, 18.937], [4.857, 7.172, 22.366], [3.109, 4.507, 23.473], [1.352, 1.617, 20.275], [1.359, 5.802, 23.841], [7.556, 9.461, 17.154], [6.646, 5.533, 19.782], [6.233, 2.174, 18.251], [3.339, 4.501, 12.843], [10.254, 5.737, 16.247], [10.273, 6.89, 18.1], [8.359, 3.364, 23.897], [6.974, 4.614, 17.982], [10.105, 5.754, 21.885], [5.476, 5.606, 15.646], [8.358, 1.921, 22.372], [4.62, 1.716, 20.286], [1.358, 3.361, 23.9], [3.101, 0.505, 21.886], [3.501, 1.455, 18.109], [3.108, 5.756, 21.886], [10.104, 0.505, 21.887], [3.062, 0.449, 19.808], [4.858, 8.612, 23.894], [6.605, 0.505, 21.886], [3.55, 5.017, 16.246], [8.488, 1.631, 20.167], [1.355, 0.553, 23.845], [6.61, 5.755, 21.883], [6.611, 3.034, 22.083], [3.107, 9.759, 23.471], [6.593, 3.338, 14.468], [0.932, 8.333, 18.649], [4.953, 8.666, 16.538], [3.431, 6.341, 18.044], [2.533, 9.112, 14.587], [6.319, 9.508, 15.968], [3.588, 3.893, 18.042], [9.524, 2.968, 13.774], [6.857, 10.014, 11.775], [5.137, 7.127, 13.975], [4.728, 2.586, 18.77], [8.185, 1.148, 14.321], [9.064, 4.784, 15.005], [5.832, 0.656, 15.631], [8.366, 4.288, 20.094], [0.435, 7.39, 15.135], [8.933, 8.357, 13.481], [7.94, 2.744, 16.468], [2.728, 0.831, 13.269], [1.401, 2.688, 17.086], [7.056, 1.907, 15.213], [1.44, 7.456, 19.996]]}, "structure_after_r2SCAN": {"cell_angstrom": [10.5, 10.5, 29.0], "elements": "O O O O O O O O O O Si O O Si O Si O Si Si Si O O Si O Si Si O O O O O O O O O Si Si Si Si O O O O Si Si Si Si O O O O O O Si O Si Si Si O Si Si O O O Si O O O O O O O Hf O O Hf O O O Hf Hf O Hf O Hf Hf Hf Hf O Hf O O Hf O O O Hf Hf Hf O O O O O O O O O O O O Hf Hf O Hf Hf O O O Hf O O Hf O O O O O Hf O O O O O O Hf O O Hf O O O O Hf O V O O O V O Ca O Ca V O O O O O Ca O O Ca V O", "tags": "0000001010011001100101110011100000010111111100110101001010111010101111111112112222111122112121221122222111122212112212111111212121221221221122221111111111111111111111", "positions_angstrom": [[5.554, 1.892, 6.076], [6.562, 4.452, 5.568], [10.26, 9.547, 7.513], [0.335, 1.472, 8.632], [4.855, 10.169, 7.44], [3.696, 0.195, 5.1], [10.08, 2.833, 10.876], [0.95, 10.071, 5.186], [2.964, 8.394, 10.035], [6.982, 8.707, 7.541], [5.445, 3.518, 6.37], [6.881, 8.734, 14.504], [4.664, 1.074, 11.218], [2.313, 3.588, 6.004], [0.058, 5.784, 7.779], [3.59, 7.058, 9.394], [2.233, 2.607, 11.315], [0.138, 5.9, 6.164], [1.889, 1.726, 8.236], [4.338, 4.869, 11.641], [4.656, 7.613, 8.346], [2.469, 6.294, 8.511], [2.027, 7.881, 15.352], [7.995, 3.582, 9.254], [2.177, 0.62, 5.56], [10.296, 10.442, 8.842], [8.113, 4.277, 11.776], [0.871, 2.392, 14.858], [7.878, 1.721, 11.226], [8.821, 9.131, 5.483], [3.919, 3.954, 5.912], [5.776, 3.847, 7.96], [0.394, 7.495, 5.815], [2.238, 0.575, 7.168], [6.264, 9.827, 5.3], [5.33, 10.097, 11.313], [7.304, 8.705, 5.928], [3.686, 2.202, 10.614], [0.986, 6.018, 9.096], [1.698, 8.948, 12.168], [8.834, 10.446, 9.595], [6.691, 5.67, 10.048], [3.976, 6.12, 10.652], [0.937, 3.646, 11.227], [7.601, 5.665, 6.01], [6.919, 4.729, 8.764], [8.324, 0.132, 11.187], [1.951, 8.233, 16.997], [7.612, 5.646, 7.633], [0.815, 4.035, 12.763], [9.173, 5.46, 5.564], [9.421, 10.03, 12.142], [2.057, 3.175, 7.551], [10.387, 9.056, 5.971], [0.892, 9.881, 9.865], [5.102, 0.3, 5.956], [7.178, 5.63, 11.632], [5.566, 8.991, 8.306], [1.084, 4.722, 10.053], [2.816, 9.783, 13.056], [8.492, 3.097, 10.7], [7.103, 7.134, 5.473], [5.726, 5.384, 12.369], [1.957, 2.213, 5.137], [1.473, 8.598, 10.592], [1.336, 4.87, 5.654], [5.506, 9.46, 9.838], [7.799, 6.898, 12.314], [4.554, 3.571, 10.655], [0.613, 7.265, 10.126], [3.138, 1.617, 9.239], [4.347, 9.324, 12.442], [8.442, 2.875, 18.37], [5.183, 4.116, 19.769], [8.548, 6.832, 19.896], [1.484, 7.111, 22.208], [9.836, 4.39, 17.736], [8.34, 6.673, 16.376], [8.484, 5.746, 23.684], [10.235, 4.446, 23.313], [4.987, 1.862, 22.211], [4.987, 5.743, 23.68], [10.161, 5.377, 19.537], [1.594, 4.938, 16.236], [2.364, 2.802, 13.714], [7.321, 4.843, 15.872], [6.733, 9.695, 23.31], [6.737, 4.45, 23.311], [10.097, 1.701, 17.943], [8.425, 7.842, 17.992], [6.733, 8.222, 21.918], [4.229, 9.311, 19.39], [1.484, 1.86, 22.212], [3.17, 6.783, 15.048], [1.483, 8.551, 23.733], [8.482, 0.493, 23.688], [4.719, 7.846, 18.292], [10.287, 0.596, 19.543], [10.232, 9.697, 23.311], [3.235, 2.972, 21.927], [10.235, 2.972, 21.925], [8.481, 8.552, 23.73], [4.988, 3.302, 23.737], [1.561, 9.934, 18.872], [6.585, 7.21, 18.382], [4.889, 6.673, 20.079], [3.484, 3.252, 15.278], [4.981, 0.493, 23.683], [10.235, 8.222, 21.921], [3.234, 8.223, 21.921], [1.496, 4.658, 19.658], [8.484, 7.11, 22.206], [3.41, 5.178, 19.587], [9.847, 9.156, 18.794], [4.984, 7.111, 22.206], [3.236, 4.446, 23.313], [1.482, 1.59, 20.106], [1.485, 5.742, 23.681], [7.636, 9.49, 17.044], [6.76, 5.498, 19.635], [6.35, 2.14, 18.076], [3.377, 4.543, 12.842], [10.324, 5.739, 16.103], [10.357, 6.895, 17.95], [8.485, 3.303, 23.738], [7.079, 4.601, 17.833], [10.232, 5.694, 21.725], [5.539, 5.646, 15.543], [8.485, 1.86, 22.213], [4.759, 1.692, 20.121], [1.484, 3.3, 23.74], [3.227, 0.444, 21.726], [3.637, 1.422, 17.948], [3.234, 5.695, 21.727], [10.23, 0.444, 21.728], [3.197, 0.428, 19.651], [4.984, 8.551, 23.734], [6.732, 0.445, 21.727], [3.618, 5.034, 16.112], [8.604, 1.604, 20.004], [1.481, 0.492, 23.685], [6.736, 5.694, 21.723], [6.737, 2.973, 21.924], [3.233, 9.698, 23.311], [6.586, 3.38, 14.373], [1.021, 8.316, 18.526], [5.028, 8.678, 16.432], [3.535, 6.322, 17.908], [2.571, 9.181, 14.548], [6.382, 9.546, 15.872], [3.691, 3.872, 17.897], [9.567, 2.981, 13.696], [6.876, 10.029, 11.76], [5.19, 7.196, 13.902], [4.846, 2.56, 18.603], [8.158, 1.186, 14.127], [9.114, 4.823, 14.855], [5.864, 0.685, 15.538], [8.487, 4.257, 19.931], [0.498, 7.414, 15.017], [9.011, 8.349, 13.432], [8.049, 2.754, 16.289], [2.751, 0.862, 13.179], [1.51, 2.708, 16.988], [7.076, 1.938, 15.082], [1.518, 7.398, 19.855]]}, "run_times": ["melt and quench of 2 cells with the learned potential PET-MAD, 64 runs (166 atoms): 2,355 to 5,177 s each on 4 vCPUs (AMD EPYC, Intel Xeon).", "r²SCAN relaxation, 128 runs (166 atoms): 123 to 894 s each on 16 vCPUs (AMD EPYC, Intel Xeon).", "HSE06 single point, 4 runs (166 atoms): 862 to 1,132 s each on 16 vCPUs (Intel Xeon)."]}